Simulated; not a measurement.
{"fragment": "Mo((CH3)3CN)2(N(CH3)2)2", "formula": "MoC12H30N4", "covered_by": "N(CH3)2*, 3 in the cell, or 1.7 a nm²", "face": "Mo(110)", "about": "Part of a network of reactions for the thermal atomic layer deposition of Mo on itself. The slab was cut from the crystal at rev-vdW-DF2's lattice (a = 3.149 Å), and is 6.7 Å thick, with its lowest 50% of atoms held. In rev-vdW-DF2's tests of this slab with Cl, CO and an adatom, a finer k-mesh than the energies' moved an energy of adsorption by up to 0.03 eV (1.5%), a wider cell (where the site was the same) by 0.02 eV (0.8%), and more held layers by 0.02 eV (0.9%), where the percentages are of those energies' mean size. ", "method": "Plane-wave PAW DFT in our DFT code. rev-vdW-DF2 made the structures and vibrations, from starts that learned potentials proposed, and r²SCAN+rVV10, optB88-vdW and RPBE are single points on those structures. optB88-vdW is close kin to rev-vdW-DF2, so their agreement shows little. RPBE has no dispersion, so it binds large fragments too weakly, to the slab and to each other. A star marks what is adsorbed. Energies are electronic, with no zero-point energy unless they say so. PET-MAD ran with D3 dispersion. The slab is Mo100, with its lowest 50 atoms held, in a cell of 1.75 nm² by 25 Å, with a dipole correction. Its k-mesh is 2×2 shifted for structures and 3×3 for energies, which are extrapolated from a Gaussian smearing of 0.2 eV. Each energy had a search for lower electronic states. rev-vdW-DF2's also tested for a magnet, and the other methods have spin only where it found one. In a bond or a structure the slab's atoms are marked (s) and the layer's (l), and z is from the slab's highest atom under the layer alone. Atoms count as bonded within 1.22 times the sum of their covalent radii plus 0.1 Å, and hollows of different stacking aren't told apart. Wavenumbers are with the slab held still, so by the reduced mass the stretch of a bond to one of its atoms is too low, by up to about half where that atom is much the lighter. The layer is held still too, so the stretch of a heavy atom's bond to one of its light atoms can be several times too low. The layer's copies are spectators, and whatever the equation names is added to them. Every structure has that same count, which stay whole on the slab but are arranged anew, and its energy is taken against the layer alone, as its own search arranged it, which needn't be the lowest way. What is added can squeeze the spectators into the rest of a small cell, which can cost more than on a wide face at this coverage. Only a metal atom that is added, bare or in a complex, may bond to spectators, and not if one of its ligands is their like. Any other bond to one counts as another species, and so as another step. Whether such a layer would form, or last at a process's temperature, isn't tested here.", "the_layer_alone_in_rev-vdW-DF2": {"copies_by_their_bonds": {"N to 2 Mo": 3}}, "known_errors": ["Against 9 binding energies of H, O and small molecules on Ru, Rh and Ir, derived from measurements, the mean absolute error was 0.33 eV (29% of the mean size) in rev-vdW-DF2, 0.49 (43%) in r²SCAN+rVV10, 0.33 (29%) in optB88-vdW and 0.29 (25%) in RPBE. In rev-vdW-DF2, all of them were too strong. RPBE's error is mostly that of NH₃ and two alkanes, which it binds too weakly or not at all. In rev-vdW-DF2, 7 differences between them of over 0.2 eV (0.61 on average) were 25% off, and 100% had the right sign. So rev-vdW-DF2 missed our pass mark (0.2 eV and 25%, with differences under 50% off and 85% right in sign). Trends between faces are barely tested. No measured case had a halogen, a precursor or a large ligand, or was on Mo or a compound.", "In all 26 whole reactions that were checked against tabulated enthalpies (of metal halides, carbonyls and RuO₄), all four methods put the way from the gaseous precursor to the film too far uphill, by a mean 1.6 to 1.9 eV a molecule (47% to 57% of the mean size). Their spread doesn't show this error, and how it's shared among the steps is unknown.", "That check is of clean faces. Among spectators only two values were checked, water's binding among O on Ru and CO's barrier to burning among O on Rh (with 0.44 of a layer, against the measured 0.5), and the mean absolute error was 0.18 eV (20% of the mean size) in rev-vdW-DF2, 0.33 (37%) in r²SCAN+rVV10, 0.18 (21%) in optB88-vdW and 0.27 (30%) in RPBE. These are too few for a pass.", "A lower arrangement may exist. A fragment that is no step's reactant has seldom had such a start.", "Of 161 random states and tops on covered faces, a search twice as long from another seed found one lower by over 0.1 eV for 29 (18%), by 1.12 eV at most, and only a higher one for 25. It found one for 1 of the 2 that had none.", "In 14 random cases with no spin in the narrower cells, VASP's r²SCAN+rVV10 gave the saddles' heights over their two ends within 0.008 eV of this program's on average (1.0% of their mean size), and 0.04 eV at worst."], "search": "The learned potential PET-MAD relaxed 56 starts, and then 48 changes to the lowest. The starts brought the free molecule down onto the layer or into a hole in it, or took its poses from the clean face, so a lower form may lie behind a barrier. Some were set aside, as it broke up (4 starts). Another learned potential relaxed the lowest again. DFT relaxed 4 of the proposed structures.", "reaction": "Mo((CH3)3CN)2(N(CH3)2)2(g) → Mo((CH3)3CN)2(N(CH3)2)2*", "its_energy_eV": {"covered": {"rev-vdW-DF2": -4.08, "r²SCAN+rVV10": -4.65, "optB88-vdW": -4.25, "RPBE": 0.49, "range": "5.14 eV, 153% of their mean size (0.57 eV without RPBE)", "signs": "differ, but only by RPBE's"}, "clean": {"rev-vdW-DF2": -4.68, "r²SCAN+rVV10": -5.28, "optB88-vdW": -4.69, "RPBE": -0.43}}, "rise_from_the_clean_face_eV": {"rev-vdW-DF2": 0.6, "r²SCAN+rVV10": 0.63, "optB88-vdW": 0.44, "RPBE": 0.92, "range": "0.48 eV, 74% of their mean size (0.19 eV without RPBE)", "signs": "agree"}, "entrance": "PET-MAD pressed the molecule through the layer onto the slab and lifted it off in several ways, and DFT relaxed only the highest point of the lowest one or two, with the height of its centre held and springs that keep its bonds from stretching far, which can raise it. A point whose layer then moved by over 0.8 Å is passed over, so the easiest way in may be lower. It lay 3.9 Å from the slab, and at -0.38 eV against the free molecule in rev-vdW-DF2. So no clear barrier over the gas was seen, but the potential may hide one further in. The layer moved by up to 0.3 Å in that relaxation, so a point further in may lie higher.", "in_rev-vdW-DF2": {"bonded": "Mo to 4 Mo; H to 1 Mo; N to 1 Mo (×3)", "bonded_on_the_clean_face": "Mo to 4 Mo; N to 1 Mo (×4)", "bonds_to_the_slab_Å": {"Mo1–Mo(s)": [2.66, 2.79, 2.85, 3.19], "H5–Mo(s)": [2.17], "N15–Mo(s)": [1.99], "N29–Mo(s)": [1.99], "N43–Mo(s)": [2.17]}, "own_bonds_Å": {"C2–C6": 1.53, "C6–C7": 1.53, "C6–C11": 1.54, "Mo1–N15": 2.03, "C6–N15": 1.48, "C16–C20": 1.54, "C20–C21": 1.54, "C20–C25": 1.53, "Mo1–N29": 1.98, "C20–N29": 1.48, "Mo1–N34": 2.02, "C30–N34": 1.44, "N34–C35": 1.45, "Mo1–N43": 2.39, "C39–N43": 1.46, "N43–C44": 1.46}, "bader_charge_e": -1.43, "bader_charges_e": {"Mo1": 1.33, "C2": -0.05, "C6": 0.36, "C7": 0.02, "C11": 0.03, "N15": -1.12, "C16": 0.01, "C20": 0.36, "C21": -0.04, "C25": -0.0, "N29": -1.12, "C30": 0.34, "N34": -1.07, "C35": 0.34, "C39": 0.31, "N43": -1.08, "C44": 0.31}, "work_function_eV": {"the_layer_alone": 3.85, "with_it": 3.23}, "wavenumbers_cm-1": "65 71 77 91 103 108 117 125 128 133 146 149 179 199 207 209 216 224 229 234 245 250 257 267 277 278 285 287 296 302 313 325 349 354 362 377 382 387 403 410 413 485 496 502 513 523 526 555 597 775 779 874 879 888 904 908 915 921 931 937 945 979 984 1000 1004 1008 1034 1046 1061 1101 1104 1111 1135 1140 1149 1173 1177 1179 1185 1187 1220 1269 1291 1322 1330 1331 1347 1356 1369 1376 1387 1390 1391 1394 1399 1402 1409 1414 1418 1422 1424 1425 1429 1431 1437 1441 1444 1448 1459 1462 1480 2591 2660 2685 2784 2818 2833 2844 2853 2863 2872 2875 2899 2917 2937 2938 2943 2946 2949 2953 2970 2976 2990 3003 3007 3013 3022 3030 3037 3047 3066", "to_the_nearest_spectators_Å": ["H40–H(l) 2.00", "H10–H(l) 2.10", "H32–H(l) 2.20"], "structure_Å": "Mo1 0.00 0.00 2.19; C2 -2.75 3.30 2.72; H3 -1.83 3.80 2.35; H4 -3.21 3.94 3.49; H5 -3.53 3.22 1.91; C6 -2.44 1.90 3.25; C7 -3.76 1.19 3.56; H8 -4.33 0.99 2.62; H9 -3.61 0.25 4.09; H10 -4.38 1.84 4.20; C11 -1.70 2.09 4.58; H12 -2.38 2.56 5.31; H13 -0.82 2.73 4.47; H14 -1.37 1.13 5.01; N15 -1.67 1.15 2.22; C16 -1.44 -1.83 4.49; H17 -1.58 -0.74 4.52; H18 -0.41 -2.06 4.77; H19 -2.11 -2.27 5.25; C20 -1.77 -2.39 3.10; C21 -3.24 -2.11 2.76; H22 -3.38 -1.06 2.46; H23 -3.57 -2.78 1.92; H24 -3.93 -2.32 3.59; C25 -1.57 -3.91 3.15; H26 -1.68 -4.36 2.14; H27 -2.32 -4.37 3.81; H28 -0.57 -4.19 3.52; N29 -0.94 -1.74 2.06; C30 1.45 2.46 3.45; H31 1.17 3.06 4.34; H32 2.56 2.50 3.38; H33 1.04 2.96 2.55; N34 1.00 1.10 3.56; C35 1.37 0.55 4.84; H36 2.44 0.72 5.07; H37 0.79 1.03 5.66; H38 1.17 -0.53 4.89; C39 1.85 -2.64 2.97; H40 2.74 -3.26 2.78; H41 1.78 -2.47 4.06; H42 0.96 -3.19 2.63; N43 1.96 -1.38 2.24; C44 3.21 -0.75 2.67; H45 3.32 -0.77 3.78; H46 3.26 0.30 2.34; H47 4.10 -1.30 2.28; Mo(s) -0.91 -1.67 0.07; Mo(s) -1.72 1.02 0.24; Mo(s) 1.83 -1.53 0.08; Mo(s) 0.94 0.98 -0.10; Mo(s) -2.73 3.56 -0.08; H(l) 4.06 -4.59 3.50; H(l) -6.26 2.35 3.41; H(l) 3.24 4.20 2.16"}, "run_times": ["a search for a fragment's layers with the learned potential PET-MAD (217 atoms): 5,768 s on 16 vCPUs (AMD EPYC).", "anneals by molecular dynamics, and relaxations with a learned potential, and not DFT (127 atoms): 140 s on one shared H100.", "relaxations with a learned potential, and not DFT, 2 runs (127 to 174 atoms): 2 to 3 s each on one shared H100.", "rev-vdW-DF2 relaxation of a slab in our DFT code, 8 runs (127 to 174 atoms): 183 to 990 s each on 16 vCPUs (AMD EPYC, Intel Xeon).", "rev-vdW-DF2 single point on a slab in our DFT code, with a search for lower electronic states, 3 runs (127 atoms): 65 to 1,204 s each on 16 vCPUs (AMD EPYC, Intel Xeon).", "a search for a fragment's poses with the learned potential PET-MAD (147 atoms): 1,526 s on 16 vCPUs (AMD EPYC).", "a search for a fragment's poses among spectators with the learned potential PET-MAD (174 atoms): 1,993 s on 16 vCPUs (Intel Xeon).", "r²SCAN+rVV10 single point on a slab in our DFT code, with a search for lower electronic states, 4 runs (127 to 174 atoms): 257 to 978 s each on 16 vCPUs (AMD EPYC, Intel Xeon).", "optB88-vdW single point on a slab in our DFT code, with a search for lower electronic states, 4 runs (127 to 174 atoms): 144 to 240 s each on 16 vCPUs (AMD EPYC, Intel Xeon).", "RPBE single point on a slab in our DFT code, with a search for lower electronic states, 4 runs (127 to 174 atoms): 96 to 259 s each on 16 vCPUs (AMD EPYC, Intel Xeon).", "a run of our DFT code that needed more memory, 3 runs (127 to 174 atoms): 185 to 431 s each on 16 vCPUs (AMD EPYC).", "rev-vdW-DF2 single point on a slab in our DFT code, with a search for lower electronic states, 3 runs (127 to 174 atoms): 407 to 767 s each on 32 vCPUs (Intel Xeon).", "rev-vdW-DF2 force constants of an adsorbate by finite differences in our DFT code, 8 runs (174 atoms): 1,353 to 4,456 s each on 16 vCPUs (AMD EPYC, Intel Xeon).", "rev-vdW-DF2 relaxation with a molecule's height held in our DFT code, with the learned potential PET-MAD choosing the steps, 2 runs (174 atoms): 1,344 to 1,397 s each on 16 vCPUs (AMD EPYC, Intel Xeon)."]}